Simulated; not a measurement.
{"step": "Ni(tmeda)Cl2* + AlH3* → Ni(tmeda)Cl* + AlH3Cl*", "abbreviations": {"tmeda": "tetramethylethylenediamine, C6H16N2"}, "face": "NiAl(110)", "about": "Part of a network of reactions for the thermal atomic layer deposition of NiAl on itself. The slab was cut from the crystal at rev-vdW-DF2's lattice (a = 2.881 Å), and is 6.2 Å thick, with its lowest 50% of atoms held and Al and Ni outermost. In rev-vdW-DF2 it had the lowest surface energy of 8 endings of 5 low-index faces that aren't polar, each in its smallest cell, at chemical potentials midway between those of the film's equilibria with its two neighbouring solids. In rev-vdW-DF2's tests of this slab with Cl, CO and an adatom, a finer k-mesh than the energies' moved an energy of adsorption by up to 0.02 eV (1.2%), a wider cell (where the site was the same) by 0.01 eV (1.1%), and more held layers by 0.04 eV (2.9%), where the percentages are of those energies' mean size.", "method": "Plane-wave PAW DFT in our DFT code. rev-vdW-DF2 made the structures and vibrations, from starts that learned potentials proposed, and r²SCAN+rVV10, optB88-vdW and RPBE are single points on those structures. optB88-vdW is close kin to rev-vdW-DF2, so their agreement shows little, and RPBE has no dispersion, so it binds large fragments too weakly. A star marks what is adsorbed. Each fragment is alone in its cell on a clean face, where a film that grows is crowded and rough. Energies are electronic, with no zero-point energy unless they say so. The slab is Al56Ni56, with its lowest 56 atoms held, in a cell of 1.64 nm² by 25 Å, with a dipole correction. Its k-mesh is 2×2 shifted for structures and 3×3 for energies, which are extrapolated from a Gaussian smearing of 0.2 eV. Each energy had a search for lower electronic states. rev-vdW-DF2's also tested for a magnet, and the other methods have spin only where it found one. Wavenumbers are with the slab held still, so by the reduced mass the stretch of a bond to one of its atoms is too low, by up to about half where that atom is much the lighter. Reactants and products are each at their lowest found, and apart, from runs that aren't among those timed here. For a metal complex that any cycle doses, a whole silane, H2, O2, O3 and N2O, that is only among the forms in which it lands from the gas. Atoms count as bonded within 1.22 times the sum of their covalent radii plus 0.1 Å, and hollows of different stacking aren't told apart.", "search": "The learned potential PET-MAD began 36 scans and 80 guesses with the bonds half made, and refined the lowest, which it also tried at 24 other places. Another learned potential climbed from 32 copies of the lowest tops. DFT tried 2 of the lowest paths, and a lower one may exist. Moves between sites and conformers are taken to be faster than the step. One calculator jumped between all these structures, which is the likely cause of any warning on its trajectory's energy.", "known_errors": ["Against 15 barriers of small molecules on Ru, Rh, Ir and NiAl, derived from measurements (three are those of functionals that match molecular beams, one of them RPBE), the mean absolute error was 0.41 eV (46% of the mean size) in rev-vdW-DF2, 0.50 (55%) in r²SCAN+rVV10, 0.35 (39%) in optB88-vdW and 0.16 (18%) in RPBE. On average rev-vdW-DF2 put the 7 from the gas 0.56 eV (77%) too low, the 5 splittings on the surface 0.29 eV (31%) too low and the 3 recombinations 0.28 eV (22%) too high. In rev-vdW-DF2, 29 differences between them of over 0.2 eV (0.87 on average) were 58% off, and 86% had the right sign. So rev-vdW-DF2 missed our pass mark (0.2 eV and 25%, with differences under 50% off and 85% right in sign). RPBE met it. Trends between faces are barely tested. No measured case had a halogen, a precursor or a large ligand, or was on Mo or a silicide.", "In all 26 whole reactions that were checked against tabulated enthalpies (of metal halides, carbonyls and RuO₄), all four methods put the way from the gaseous precursor to the film too far uphill, by a mean 1.6 to 1.9 eV a molecule (47% to 57% of the mean size). Their spread doesn't show this error, and how it's shared among the steps is unknown.", "A random 162 steps were searched again on PET-MAD alone, about three times as hard and from another seed. In rev-vdW-DF2 its top was over 0.1 eV lower (about 14% of a typical barrier) in 24, and that much higher in 11. Only 10 of the lower ones were converged saddles that lead to the products, and those were at most 0.5 eV lower.", "As a test of the program alone, VASP made r²SCAN+rVV10 single points on the same structures for 1099 steps of smaller fragments without spin. Its barriers differed from our DFT code's by a mean 0.004 eV (0.6% of their mean size), and by at most 0.03."], "outcome": "The top is a saddle that was converged on DFT's forces, with a negative curvature along its mode. DFT relaxations from its two sides gave the structures before and after it. Those could stop at 0.05 eV/Å, so either may be a shelf and no true minimum.", "top_above_the_reactants_eV": {"rev-vdW-DF2": 0.03, "r²SCAN+rVV10": -0.04, "optB88-vdW": 0.1, "RPBE": 0.23, "range": "0.27 eV, of values near zero (0.14 eV without RPBE)"}, "reaction_energy_eV": {"rev-vdW-DF2": -1.54, "r²SCAN+rVV10": -1.33, "optB88-vdW": -1.43, "RPBE": -1.35, "range": "0.21 eV, 15% of their mean size (0.21 eV without RPBE)", "signs": "agree"}, "rates": {"about": "By transition-state theory, at kT/h over the highest in free energy of the top and the two sides, with no tunnelling, diffusion or count of equivalent paths. Where two fragments meet, a constant is per site, and is to be multiplied by both coverages. The adsorbate's atoms vibrate harmonically on a rigid slab, with imaginary modes and those under 50 cm⁻¹ raised to that, which understates the entropy of what is loosely bound.", "°C": [200, 300, 400], "forward": {"rev-vdW-DF2_zero_point_change_to_the_top_eV": -0.03, "rev-vdW-DF2_prefactor_over_the_top_at_300_°C_per_s": "5.3e+12", "log10_rate_constant_per_s": {"rev-vdW-DF2": [12.7, 12.8, 12.8], "r²SCAN+rVV10": [13.0, 13.1, 13.1], "optB88-vdW": [11.9, 12.1, 12.2], "RPBE": [10.6, 11.0, 11.3], "range": [2.4, 2.1, 1.8], "range_without_RPBE": [1.1, 1.0, 0.9]}}, "backward": {"rev-vdW-DF2_zero_point_change_to_the_top_eV": -0.05, "rev-vdW-DF2_prefactor_over_the_top_at_300_°C_per_s": "1.2e+13", "log10_rate_constant_per_s": {"rev-vdW-DF2": [-3.1, -0.3, 1.8], "r²SCAN+rVV10": [-0.7, 1.9, 3.7], "optB88-vdW": [-2.9, 0.0, 2.0], "RPBE": [-3.3, -0.4, 1.7], "range": [2.6, 2.3, 2.0], "range_without_RPBE": [2.4, 2.2, 1.9]}}}, "in_rev-vdW-DF2": {"apart": {"Ni(tmeda)Cl2*": "Cl to 1 Al and 1 Ni; Cl to 1 Al", "AlH3*": "Al to 2 Al and 2 Ni; H to 1 Ni; H to 1 Al", "AlH3Cl*": "Al to 2 Al and 2 Ni; H to 1 Ni (×2); H to 1 Al", "Ni(tmeda)Cl*": "Ni to 2 Al and 2 Ni; N to 1 Al; Cl to 1 Ni"}, "along_the_path": {"before": {"eV_against_the_top_on_the_structures_mesh": 0.0, "parting_Ni1–Cl26_Å": 2.33, "forming_Cl26–Al28_Å": 3.52, "bonded": "Ni to 1 Al; Cl to 1 Al and 1 Ni (×2); Al to 2 Al and 2 Ni; H to 1 Ni (×2)"}, "top": {"eV_against_the_top_on_the_structures_mesh": 0.0, "parting_Ni1–Cl26_Å": 2.35, "forming_Cl26–Al28_Å": 3.35, "bonded": "Ni to 1 Al; Cl to 1 Al; Cl to 1 Al and 1 Ni; Al to 2 Al and 2 Ni; H to 1 Ni (×2)"}, "after": {"eV_against_the_top_on_the_structures_mesh": -1.58, "parting_Ni1–Cl26_Å": 5.45, "forming_Cl26–Al28_Å": 2.23, "bonded": "Ni to 2 Al and 1 Ni; Cl to 1 Al; Cl to 1 Al and 1 Ni; Al to 2 Al and 2 Ni; H to 1 Ni (×2)"}}, "at_the_top": {"bonds_to_the_slab_Å": {"Ni1–Al(s)": [2.87], "Cl26–Al(s)": [2.49], "Cl27–Ni(s)": [2.38], "Cl27–Al(s)": [2.63], "Al28–Ni(s)": [2.38, 2.38], "Al28–Al(s)": [2.69, 3.0], "H29–Ni(s)": [1.55], "H31–Ni(s)": [1.54]}, "own_bonds_Å": {"Ni1–N6": 2.19, "C2–N6": 1.48, "N6–C7": 1.48, "N6–C11": 1.49, "C11–C14": 1.51, "Ni1–N17": 2.1, "C14–N17": 1.48, "N17–C18": 1.48, "N17–C22": 1.48, "Ni1–Cl26": 2.35, "Ni1–Cl27": 2.32, "Al28–H29": 1.88, "Al28–H30": 1.59, "Al28–H31": 1.88}, "bader_charge_e": -0.49, "bader_charges_e": {"Ni1": 0.56, "C2": 0.28, "N6": -0.94, "C7": 0.3, "C11": 0.31, "C14": 0.31, "N17": -0.94, "C18": 0.29, "C22": 0.28, "Cl26": -0.71, "Cl27": -0.64, "Al28": 1.76}, "work_function_eV": {"clean": 4.87, "with_it": 3.43}, "d_band_centre_of_the_bonded_atoms_when_clean_eV": -1.54, "moment_of_the_cell_μB": 1.06, "largest_move_of_a_slab_atom_Å": 0.26, "wavenumbers_cm-1": "20 37 44 50 54 71 88 99 117 128 135 158 170 181 184 198 201 214 220 234 241 279 287 296 300 301 321 355 358 396 397 432 443 461 478 504 586 764 786 789 817 922 939 985 996 1002 1031 1053 1077 1080 1109 1143 1166 1194 1223 1225 1264 1273 1337 1369 1384 1387 1411 1416 1421 1424 1431 1435 1440 1446 1446 1450 1456 1467 1618 1660 1863 2877 2883 2886 2893 2899 2919 2963 2972 2977 2997 3001 3013 3014 3040 3051 3054", "structure_Å": "Ni1 0.00 0.00 2.75; C2 2.70 1.32 3.23; H3 3.13 0.46 2.70; H4 3.48 1.76 3.88; H5 2.39 2.07 2.49; N6 1.53 0.90 4.02; C7 1.04 2.07 4.78; H8 0.83 2.90 4.09; H9 0.12 1.82 5.32; H10 1.81 2.40 5.51; C11 1.94 -0.16 4.98; H12 2.98 0.01 5.32; H13 1.30 -0.09 5.87; C14 1.81 -1.53 4.34; H15 2.09 -2.31 5.07; H16 2.49 -1.62 3.47; N17 0.43 -1.74 3.85; C18 -0.55 -1.76 4.96; H19 -1.53 -2.02 4.55; H20 -0.25 -2.51 5.72; H21 -0.63 -0.77 5.43; C22 0.38 -3.05 3.17; H23 -0.63 -3.23 2.78; H24 0.64 -3.86 3.88; H25 1.08 -3.06 2.33; Cl26 -0.78 2.13 2.15; Cl27 -2.02 -0.88 2.02; Al28 -3.19 4.43 1.83; H29 -4.18 2.86 1.52; H30 -3.27 4.62 3.40; H31 -1.42 4.93 1.45; Al(s) 0.50 -0.76 0.02; Al(s) -1.89 2.49 -0.06; Al(s) -1.94 -2.52 -0.04; Ni(s) -2.01 -0.02 -0.20; Al(s) -4.33 5.95 -0.08; Ni(s) -4.26 3.28 0.03; Ni(s) -1.84 5.06 -0.03"}}, "notes": ["Ni(tmeda)Cl2* is taken as it lands from the gas, with no full bond from its Ni to the slab. A form with one may be much lower, and may be the one in which it lands on another face.", "Whatever has over nine atoms other than H is in a wider cell than the rest. Each energy is taken against its own cell's clean slab.", "Past the top further bonds part, to give Ni(tmeda)* + AlH3Cl* + Cl*, so the path doesn't end at the equation's products, and any backward rate follows only from detailed balance.", "In r²SCAN+rVV10 the top lies below the reactants or the products, so the barrier is only the rise to the higher of those."], "doubts": ["Some of these results are doubtful; see the notes after them."], "notes_on_the_results": {"doubts": ["On a rigid slab the saddle has no imaginary mode, so its lowest one is left out of the rates."]}, "run_times": ["a search for a fragment's poses with the learned potential PET-MAD (139 atoms): 612 s on 16 vCPUs (AMD EPYC).", "a search for a step's saddles with the learned potential PET-MAD (143 atoms): 6,204 s on 16 vCPUs (AMD EPYC).", "rev-vdW-DF2 search for a saddle and its ends in our DFT code, with the learned potential PET-MAD choosing the steps, 2 runs (143 atoms): 2,261 to 24,590 s each on 16 vCPUs (Intel Xeon).", "rev-vdW-DF2 relaxation of a slab in our DFT code (112 atoms): 39 s on 16 vCPUs (AMD EPYC).", "rev-vdW-DF2 single point on a slab in our DFT code, with a search for lower electronic states, 2 runs (112 atoms): 30 to 340 s each on 16 vCPUs (AMD EPYC).", "r²SCAN+rVV10 single point on a slab in our DFT code, with a search for lower electronic states (112 atoms): 181 s on 16 vCPUs (AMD EPYC).", "optB88-vdW single point on a slab in our DFT code, with a search for lower electronic states (112 atoms): 49 s on 16 vCPUs (AMD EPYC).", "RPBE single point on a slab in our DFT code, with a search for lower electronic states (112 atoms): 39 s on 16 vCPUs (AMD EPYC).", "searches for saddles and their ends with a learned potential, and not DFT (143 atoms): 32 s on one shared H100.", "rev-vdW-DF2 single point on a slab in our DFT code, with a search for lower electronic states (143 atoms): 1,402 s on 32 vCPUs (Intel Xeon).", "r²SCAN+rVV10 single point on a slab in our DFT code, with a search for lower electronic states (143 atoms): 477 s on 32 vCPUs (Intel Xeon).", "optB88-vdW single point on a slab in our DFT code, with a search for lower electronic states (143 atoms): 389 s on 32 vCPUs (Intel Xeon).", "RPBE single point on a slab in our DFT code, with a search for lower electronic states (143 atoms): 293 s on 32 vCPUs (Intel Xeon).", "rev-vdW-DF2 force constants of an adsorbate by finite differences in our DFT code, 6 runs (143 atoms): 1,172 to 4,904 s each on 16 vCPUs (AMD EPYC, Intel Xeon)."]}